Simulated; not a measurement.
{"formula": "C15H9Cl2NO3", "space_group": "P-1", "property": "relaxed structure and formation energy", "method": {"name": "r²SCAN+rVV10", "program": "dft", "known_error": "On molecular and organic crystals with hydrogen in our tests, none with a Hubbard U, it put 14 formation energies 0.1 eV per atom below their measured enthalpies, and made volumes 5% too small, on average. Its competing phases and elements may have used any of our builds. Put on one zero, their energies agreed within 0.13 meV per atom in nine of ten, but about one magnetic run in fifty ended in another state."}, "notes": ["The hull is built from a list of measured and predicted phases of these elements, in the same method. Most of those were relaxed by a learned potential and then loosely by DFT, which in a few left the potential's cell as it was.", "The formation energy leaves out zero-point energy, which matters with so much hydrogen.", "The cohesive energy is relative to free atoms, and not to free molecules.", "An organic compound can lie far above the hull and still keep, since its bonds change only over high barriers.", "The groups are judged by their atoms' distances, and leave out bonds to metals.", "A label such as C1 counts that element's sites, in the structure's order.", "The formation energy is relative to graphite, H₂ molecules, O₂ molecules, N₂ molecules and Cl₂ molecules.", "Our list of phases has no other structure of this formula, so none was compared.", "In a crystal of molecules, the gap in r²SCAN+rVV10 was typically 35 to 45% narrower than by G₀W₀ in our tests."], "values": {"formation_energy_eV_per_atom": -0.083, "energy_above_hull_meV_per_atom": 398, "cohesive_energy_eV_per_atom": 5.17, "band_gap_eV": 2.01, "gap_is_direct": false, "least_direct_gap_eV": 2.16, "density_g_per_cm3": 1.69, "volume_Å3_per_atom": 10.57, "magnetic_order": "none", "covalent_groups_of_non_metals_per_formula_unit": {"C15H9Cl2NO3": 1}, "dimensions_of_bonding": 0, "is_polar": false, "nearest_neighbours_Å": {"C–H": 1.08, "C–O": 1.23, "O–N": 1.23, "C–C": 1.35, "C–Cl": 1.73}, "neighbours": {"C1, C3, C4, C7, C8, C9, C10, C11 and C15": "1 H at 1.08 to 1.09 Å and 2 C at 1.35 to 1.47 Å (C–C–C 118 to 128°)", "C2 and C6": "2 C at 1.39 to 1.41 Å (122° apart) and 1 Cl at 1.73 Å", "C5 and C12": "3 C at 1.40 to 1.49 Å", "C13": "1 O at 1.23 Å and 2 C at 1.47 and 1.49 Å", "C14": "2 C at 1.38 and 1.39 Å and 1 N at 1.46 Å", "H1, H2, H3, H4, H5, H6, H7, H8 and H9": "1 C at 1.08 to 1.09 Å", "O1 and O3": "1 N at 1.23 Å", "O2": "1 C at 1.23 Å", "N": "2 O at 1.23 Å (124° apart) and 1 C at 1.46 Å", "Cl1 and Cl2": "1 C at 1.73 Å"}, "lowest_mixture_of_other_formulas": [{"formula": "C", "share_of_atoms": 0.483}, {"formula": "NH4Cl", "space_group": "P-43m", "share_of_atoms": 0.2, "formation_energy_eV_per_atom": -0.706, "structure_is_from": "the Materials Project"}, {"formula": "(H3O)Cl·2H2O", "space_group": "Cc", "share_of_atoms": 0.183, "formation_energy_eV_per_atom": -1.036, "structure_is_from": "the Materials Project"}, {"formula": "(H3O)Cl", "space_group": "R3m", "share_of_atoms": 0.083, "formation_energy_eV_per_atom": -0.969, "structure_is_from": "the Materials Project"}, {"formula": "CO2", "space_group": "Pa-3", "share_of_atoms": 0.05, "formation_energy_eV_per_atom": -1.384, "structure_is_from": "the Materials Project"}], "energy_above_that_mixture_meV_per_atom": 398}, "structure": {"cell": {"a": 7.09, "b": 8.595, "c": 11.556, "alpha": 89.66, "beta": 79.87, "gamma": 66.51}, "sites": [["C", "2i", 0.1353, 0.0084, 0.1548], ["C", "2i", 0.1442, 0.0237, 0.2734], ["C", "2i", 0.168, 0.852, 0.1054], ["C", "2i", 0.1829, 0.8861, 0.3428], ["C", "2i", 0.21, 0.7074, 0.1709], ["C", "2i", 0.2158, 0.7301, 0.2908], ["C", "2i", 0.2517, 0.5424, 0.1185], ["C", "2i", 0.2505, 0.5014, 0.0062], ["C", "2i", 0.2727, 0.3164, 0.647], ["C", "2i", 0.272, 0.3767, 0.7585], ["C", "2i", 0.302, 0.1489, 0.626], ["C", "2i", 0.3045, 0.2683, 0.8505], ["C", "2i", 0.3095, 0.3215, 0.9723], ["C", "2i", 0.3303, 0.0436, 0.7191], ["C", "2i", 0.3348, 0.0992, 0.8302], ["H", "2i", 0.1103, 0.1168, 0.1025], ["H", "2i", 0.1682, 0.8392, 0.0121], ["H", "2i", 0.1925, 0.8974, 0.4346], ["H", "2i", 0.2124, 0.5949, 0.9413], ["H", "2i", 0.2508, 0.5078, 0.7714], ["H", "2i", 0.2503, 0.4009, 0.5761], ["H", "2i", 0.2935, 0.4374, 0.1751], ["H", "2i", 0.3006, 0.101, 0.5401], ["H", "2i", 0.366, 0.0131, 0.8999], ["O", "2i", 0.3415, 0.7861, 0.7852], ["O", "2i", 0.3623, 0.2122, 0.043], ["O", "2i", 0.3746, 0.8146, 0.5973], ["N", "2i", 0.3514, 0.8689, 0.6992], ["Cl", "2i", 0.1101, 0.218, 0.3355], ["Cl", "2i", 0.2729, 0.5606, 0.3791]], "relaxed_in": "r²SCAN+rVV10", "before_relaxation": {"source": "a measured one from the Crystallography Open Database", "space_group": "P-1", "cell": {"a": 7.24, "b": 8.684, "c": 11.722, "alpha": 89.19, "beta": 80.33, "gamma": 66.19}, "sites": [["C", "2i", 0.1372, 0.0002, 0.1575], ["C", "2i", 0.1438, 0.0123, 0.2746], ["C", "2i", 0.1701, 0.8456, 0.1078], ["C", "2i", 0.1812, 0.8747, 0.3425], ["C", "2i", 0.2095, 0.7014, 0.1719], ["C", "2i", 0.2138, 0.7212, 0.2899], ["C", "2i", 0.2491, 0.537, 0.1196], ["C", "2i", 0.2562, 0.4986, 0.008], ["C", "2i", 0.2756, 0.325, 0.6509], ["C", "2i", 0.2757, 0.3817, 0.7616], ["C", "2i", 0.3016, 0.1605, 0.6292], ["C", "2i", 0.3058, 0.2722, 0.8515], ["C", "2i", 0.3088, 0.3213, 0.9728], ["C", "2i", 0.3296, 0.0538, 0.72], ["C", "2i", 0.3345, 0.105, 0.8301], ["H", "2i", 0.1112, 0.0941, 0.1134], ["H", "2i", 0.166, 0.8369, 0.0294], ["H", "2i", 0.1844, 0.8847, 0.421], ["H", "2i", 0.2287, 0.5814, 0.9543], ["H", "2i", 0.2556, 0.493, 0.7755], ["H", "2i", 0.258, 0.3984, 0.5911], ["H", "2i", 0.272, 0.4491, 0.1691], ["H", "2i", 0.3003, 0.1225, 0.5556], ["H", "2i", 0.3564, 0.03, 0.8888], ["O", "2i", 0.3421, 0.7961, 0.7833], ["O", "2i", 0.3532, 0.2124, 0.0431], ["O", "2i", 0.3731, 0.8289, 0.5983], ["N", "2i", 0.3508, 0.8802, 0.6994], ["Cl", "2i", 0.1085, 0.2043, 0.3376], ["Cl", "2i", 0.2662, 0.5513, 0.3769]]}}, "measured": ["Measured at 100 K: a = 7.240 Å, b = 8.684 Å, c = 11.722 Å, α = 89.19°, β = 80.33° and γ = 66.19° (Acta Crystallographica E, 2007; COD 2212819). The relaxed volume is 4.4% smaller. In the measured cell, the relaxed fractional coordinates put every atom but H within 0.13 Å of its measured place, and every H within 0.27 Å. A measured place of H is often rough, above all where it was found with X-rays, which hardly see H and put it too near the atom that it is bonded to."], "notes_on_the_results": {"notes": ["DFT reaches this structure both by itself and after a learned potential has taken the relaxation's first steps. No distortion of lower symmetry was looked for, except any that an order of spins or orbitals brings, so the crystal may be unstable against one.", "The strongest bonds, judged by their lengths, form separate C₁₅H₉O₃NCl₂ groups, and the shortest contact between those is H–O at 2.25 Å. Between atoms other than H it is C–O at 2.97 Å.", "No moments survive from a start with parallel spins.", "The band gap is indirect, from the zone-boundary point k = (0, 0.5, 0) to the zone-boundary point k = (0.5, 0, 0.5). The least direct gap lies at a point near k = (0.1, −0.45, 0.22). Here k is in the reciprocal axes of the conventional cell."]}, "run_times": {"relaxation_and_ground_state": ["The learned potential PET-MAD, first guess at the structure, which DFT may not use (60 atoms): 39 s on 4 vCPUs (AMD EPYC).", "r²SCAN+rVV10 single point, 2 runs (60 atoms, 18 k-points, spin-polarised): 23 to 24 s each on 16 vCPUs (Intel Xeon).", "r²SCAN+rVV10 relaxation, 5 runs (60 atoms): from 23 s (12 k-points, 9 steps) to 92 s (18 k-points, 16 steps) on 16 vCPUs (Intel Xeon), summing to 3.2 min.", "r²SCAN+rVV10 single point with band energies, 3 runs (60 atoms, 18 k-points): from 14 s (bands at 15 k-points) to 78 s (bands at 95 k-points) on 16 vCPUs (Intel Xeon), summing to 2.0 min.", "Together these used 99 vCPU-minutes."]}}